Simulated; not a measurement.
{"formula": "PbMgNpO6", "space_group": "P-31c", "property": "magnetic ground state among collinear orders", "method": {"name": "r²SCAN", "program": "dft", "known_error": "On compounds of Ce, Yb and the actinides in our tests, it told rightly whether a magnet has a net moment or is an antiferromagnet in 29 of 41, and gave moments to 30 of 43 that have no magnetic order."}, "notes": ["The moments are spins alone, and a site's is that within a sphere whose radius is about 0.4 of its atom's shortest bond.", "The values with spin–orbit coupling rest on a further run, with no atom moved and the spins started along c. All the others leave it out. A small change in an actinide's spin doesn't show that the coupling matters little.", "A partly filled 5f shell has several states in r²SCAN, and a calculation can end in one that is up to 0.1 eV per atom above the lowest, with another gap and another ranking of the magnetic orders.", "The moments on neptunium are the spins alone, without the orbital moment, which opposes the spin and is usually as large or larger. The real moments on neptunium, and their order, may be quite different, or they may vanish.", "r²SCAN puts the filled 5f levels of neptunium too high and the empty ones too low, so the real gap may be much wider than r²SCAN's, as it was by 1.5 to 2 eV in our tests of three dioxides."], "caution": "Some of these results are doubtful; see the notes after them.", "values": {"magnetic_order": "antiferromagnetic", "kind_of_order_is_decided_in_this_method": false, "net_moment_μB_per_formula_unit": 0.0, "site_moments_μB": {"Np": [1.02, -1.02], "O": [0.04, -0.04]}, "with_spin_orbit": {"sizes_of_spin_moments_μB": {"Np": 0.94}}, "without_it_on_the_same_k_points": {"sizes_of_spin_moments_μB": {"Np": 1.02}}, "list_of_orders": [{"order": "the ground state's order (spins opposed in none of the Np–Np pairs at 5.34 Å and all at 5.59 Å)", "energy_meV_per_magnetic_atom": -0.2}, {"order": "spins opposed in none of the Np–Np pairs at 5.34 Å and half at 5.59 Å", "energy_meV_per_magnetic_atom": -0.1}, {"order": "parallel spins", "energy_meV_per_magnetic_atom": 0}, {"order": "spins opposed in 2/3 of the Np–Np pairs at 5.34 Å and 2/3 at 5.59 Å", "energy_meV_per_magnetic_atom": 0.2}]}, "structure": {"cell": {"a": 5.343, "c": 9.314}, "sites": [["Pb", "2b", 0, 0, 0], ["Mg", "2c", "1/3", "2/3", 0.25], ["Np", "2d", "2/3", "1/3", 0.25], ["O", "12i", 0.0043, 0.3435, 0.6324]], "relaxed_in": "r²SCAN", "starting_structure": "a calculated one from the Alexandria database"}, "ground_state": {"method": "r²SCAN", "program": "dft", "energy_above_hull_meV_per_atom": 66}, "notes_on_the_results": {"notes": ["By their coarse meshes of k-points, the list's energies can be several meV off.", "The lowest orders that were compared lie within 1 meV per magnetic atom of each other, so in this method the crystal would order only below about 10 K, if at all, unless other pairs of spins couple more strongly.", "The magnetic order is undecided, since the lowest states are too close to rank with confidence. One of them has a net moment of 1.0 μB per formula unit, and the values are for another. Spins are parallel out to 5.34 Å, and opposed in all of the Np–Np pairs at 5.59 Å and in all at 7.73 Å. The spins form alternating (001) layers, 4.7 Å apart.", "This is the lowest state found from 12 collinear starts. The list's distances and energies, per Np, are from rougher runs with fewer k-points, on one structure close to the final one. With the two compared states relaxed and with the full k-points, this state lies 0.2 meV per Np below parallel spins. The list leaves out further states, from +0.3 up."]}}